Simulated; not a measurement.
{"film": "phosphosilicate glass with one P to eight Si", "gas": "Cl₂", "method": "Plane-wave PAW DFT in VASP 6.6.1, at Γ, in fixed periodic cells with one neutral molecule or atom of the gas. The learned potential PET-MAD-S 1.6, with D3, proposed the sites and paths, and chose the optimiser's steps. Any structure here was then relaxed on r²SCAN+rVV10's own forces, with a cutoff of 400 eV and VASP's standard PAW datasets for most non-metals. Those settings also gave the vibrations, and leave multiple bonds such as N₂'s about 1% too long. Energies are single points at those structures, with more accurate datasets and a cutoff of 600 eV, in r²SCAN+rVV10, rev-vdW-DF2, PBE0-D3(BJ) and r²SCAN. The last lacks long-range dispersion, and any of them may prefer another site or path than the first's. Spin is assumed to be absent. Energies have no zero-point or thermal term, unless they say so.", "cells": "The film is modelled by 5 periodic cells, with no surface, which were chosen from 12 for a low energy and a wide gap. Each was built from chosen groups, with no dangling bond, by Wooten, Winer and Weaire's bond switching on our own rough springs, at a chosen 2.2 g/cm³, so its chemistry is assumed, and a deposited film has more defects. The learned potential PET-MAD-S 1.6 then relaxed each, with or without a brief anneal, and kept whichever of 50 or more local disturbances lowered it, and r²SCAN+rVV10 relaxed it to zero stress. This case tried 5 of them, with their atoms relaxed again in VASP.", "check_against_measurements": "This case has no verdict of its own. r²SCAN+rVV10's medians, with zero-point energy, were compared with measurements by marks that were set beforehand. For He, Ne, H₂, O₂, Ar and N₂ in plain, melt-quenched amorphous SiO₂ they're 0.07 eV from silica glass's heats of solution on average, and five bind too strongly. That passes the mark of 0.1 eV, but is 64% of their mean size, so it shows little more than that they're small. SiO₂ of ordinary density that was built by bond switching does the same.", "known_errors": "These are in r²SCAN+rVV10, with percentages of the values' mean size. A case's cells scatter by 0.12 eV (33%) on average, as a standard deviation, so a median of five is itself rough. In cells of 22 films, nearly all of light elements, eight k-points, relaxing at the final settings, or single points in a second code (our DFT code) each moved the value by at most 0.006 eV (under 2%) on average, as did eight copies of the cell with one molecule, in the learned potential. A harder search from another seed found a site more than 0.05 eV lower in 1 of 30 cells, by 0.38 eV (57% of that one).", "film_alone": {"atoms_in_a_cell": {"Si": 32, "P": 4, "O": 74}, "density_g_per_cm3": 2.31, "median_gap_at_Γ_eV": {"r²SCAN+rVV10": 5.77, "rev-vdW-DF2": 5.05, "PBE0-D3(BJ)": 7.79, "r²SCAN": 5.9}}, "definitions": "A cell's energy of solution is that of moving one molecule or atom from the vacuum to the lowest site found in that cell, and is negative where it binds. The gas has to stay whole, with no new covalent bond, though it may bind to a metal's ion, and H₂O, NH₃, HF and H₂ to any cation. The potential relaxed it from dozens of starts in each cell, and r²SCAN+rVV10 from the lowest few of those. A real film also has rare sites that cells so small lack, which could hold the first of a gas more tightly. The gas's vibrations are harmonic, with the film held. One whose force constant is negative or under 0.05 eV/Å² is listed as soft, and is raised to that wherever it's used. The film's strain energy is that of its atoms as they stand, with the gas taken away, minus the relaxed film's. Two of the film's atoms count as bonded up to 0.33 Å beyond their covalent radii's sum, but not a metal to a metal, Si or Ge, nor two cations that only share an edge. A bond is listed as broken or made only if their distance also changes by more than 0.5 Å.", "cells_with_a_value": 5, "free_gas_in_r²SCAN+rVV10": {"bonds_Å": [1.98], "wavenumbers_per_cm": [560]}, "median_energy_of_solution_eV": {"r²SCAN+rVV10": -0.44, "rev-vdW-DF2": -0.35, "PBE0-D3(BJ)": -0.38, "r²SCAN": 0.0}, "methods_with_dispersion_agree": {"on_the_sign": true, "spread_eV": 0.09, "as_a_percent_of_r²SCAN+rVV10's": 20}, "r²SCAN+rVV10's_median_with_the_gas's_zero-point_energy_eV": -0.41, "by_cell": {"cell 1": {"energy_above_the_free_gas_eV": {"r²SCAN+rVV10": -0.42, "rev-vdW-DF2": -0.32, "PBE0-D3(BJ)": -0.37, "r²SCAN": 0.03}, "r²SCAN+rVV10": {"zero-point_energy_above_the_free_gas's_eV": 0.02, "gas's_wavenumbers_per_cm": [50, 60, 80, 100, 110, 560], "gas's_bonds_Å": [1.976], "nearest_contacts_Å": "Cl···O 3.06, Cl···O 3.11, Cl···O 3.16, Cl···O 3.17, Cl···O 3.21, Cl···O 3.25", "gas's_Bader_charge": 0.01, "from_its_centre_to_the_untouched_film's_nearest_atom_Å": 2.89, "film's_largest_move_Å": "O 0.16", "film's_strain_energy_eV": 0.05, "film's_bonds_changed": "none", "gas's_atoms_from_its_centre_Å": "Cl 0.81 -0.07 0.56; Cl -0.81 0.07 -0.56", "film's_atoms_within_4_Å_of_that_centre": "O 0.10 2.95 0.43; O 1.83 -1.07 -2.44; O -2.01 -2.12 1.46; O 0.53 -2.58 2.28; O -0.39 -3.50 -0.08; Si -0.76 -3.16 1.46; O -0.28 2.26 2.96; Si -0.59 3.61 -0.88; O -0.32 -0.45 -3.73; O 3.70 -0.41 -0.73; O -2.05 3.02 -1.12; O 0.26 3.17 -2.15; Si 1.27 -0.18 -3.68; O -3.76 1.19 -0.28; Si -0.17 3.49 1.92; Si 3.22 -1.55 -1.78"}}, "cell 2": {"energy_above_the_free_gas_eV": {"r²SCAN+rVV10": -0.5, "rev-vdW-DF2": -0.42, "PBE0-D3(BJ)": -0.44, "r²SCAN": -0.08}, "r²SCAN+rVV10": {"zero-point_energy_above_the_free_gas's_eV": 0.02, "gas's_wavenumbers_per_cm": [50, 70, 70, 100, 110, 540], "gas's_bonds_Å": [1.983], "nearest_contacts_Å": "Cl···O 2.94, Cl···O 3.04, Cl···O 3.08, Cl···O 3.11, Cl···O 3.20, Cl···O 3.32", "gas's_Bader_charge": -0.01, "from_its_centre_to_the_untouched_film's_nearest_atom_Å": 3.14, "film's_largest_move_Å": "O 0.20", "film's_strain_energy_eV": 0.06, "film's_bonds_changed": "none", "gas's_atoms_from_its_centre_Å": "Cl 0.01 -0.62 0.77; Cl -0.01 0.62 -0.77", "film's_atoms_within_4_Å_of_that_centre": "O 3.02 -0.04 -1.04; O -3.11 1.29 0.42; O 0.12 -2.31 -2.51; O 2.21 1.31 2.41; O -1.78 -3.10 -0.82; O 2.85 -2.31 0.44; O -2.11 2.60 -1.73; Si 3.37 -1.62 -0.93; Si -3.30 1.69 -1.15; O 0.21 -2.53 3.00; O -2.12 -2.77 1.83; O 2.40 3.05 0.68"}}, "cell 3": {"energy_above_the_free_gas_eV": {"r²SCAN+rVV10": -0.64, "rev-vdW-DF2": -0.56, "PBE0-D3(BJ)": -0.56, "r²SCAN": -0.17}, "r²SCAN+rVV10": {"zero-point_energy_above_the_free_gas's_eV": 0.02, "gas's_wavenumbers_per_cm": [50, 60, 80, 100, 110, 550], "gas's_bonds_Å": [1.981], "nearest_contacts_Å": "Cl···O 3.00, Cl···O 3.09, Cl···O 3.16, Cl···O 3.20, Cl···O 3.24, Cl···O 3.26", "gas's_Bader_charge": 0.0, "from_its_centre_to_the_untouched_film's_nearest_atom_Å": 3.07, "film's_largest_move_Å": "O 0.08", "film's_strain_energy_eV": 0.03, "film's_bonds_changed": "none", "gas's_atoms_from_its_centre_Å": "Cl -0.92 -0.10 0.35; Cl 0.92 0.10 -0.35", "film's_atoms_within_4_Å_of_that_centre": "O -0.73 3.01 -0.39; O -0.97 -3.04 -1.01; O -1.17 1.80 -2.61; O 1.01 2.06 2.49; O 0.33 -3.32 1.06; O 1.47 -0.37 3.21; O -0.24 -0.55 -3.55; O 1.45 -3.20 -1.09; Si 2.19 1.06 2.95; Si -0.67 3.23 -1.99; P 0.23 -3.86 -0.40; O -3.92 0.00 0.15; O 3.11 -1.43 -1.91; O -2.95 2.34 1.10; O -1.19 -0.34 3.77; Si -1.83 3.48 0.74"}}, "cell 4": {"energy_above_the_free_gas_eV": {"r²SCAN+rVV10": -0.09, "rev-vdW-DF2": 0.09, "PBE0-D3(BJ)": 0.0, "r²SCAN": 0.4}, "r²SCAN+rVV10": {"zero-point_energy_above_the_free_gas's_eV": 0.04, "gas's_wavenumbers_per_cm": [80, 100, 110, 140, 190, 560], "gas's_bonds_Å": [1.97], "nearest_contacts_Å": "Cl···O 2.84, Cl···O 2.92, Cl···O 2.92, Cl···O 3.08, Cl···O 3.09, Cl···O 3.13", "gas's_Bader_charge": 0.0, "from_its_centre_to_the_untouched_film's_nearest_atom_Å": 2.67, "film's_largest_move_Å": "O 0.20", "film's_strain_energy_eV": 0.12, "film's_bonds_changed": "none", "gas's_atoms_from_its_centre_Å": "Cl -0.24 -0.64 0.71; Cl 0.24 0.64 -0.71", "film's_atoms_within_4_Å_of_that_centre": "O -2.38 1.50 0.25; O 2.94 -0.11 0.58; O 0.64 -2.69 -1.40; O -0.23 2.20 2.25; O 2.43 -0.84 -1.96; O 1.71 0.64 2.81; O -3.35 -0.91 0.48; P 0.36 1.32 3.24; Si 2.94 0.97 1.76; Si -2.18 2.72 -0.80; Si 3.53 -0.59 -0.83; Si 1.70 -2.19 -2.49; O -0.56 0.16 3.71; O -2.08 2.13 -2.32; O 0.39 2.02 -3.19; Si -3.74 0.64 0.26; O -0.91 3.66 -0.51; O -1.03 -0.06 -3.67; O 2.78 2.41 1.07; Si 0.14 -3.82 -0.39; O 0.80 -3.63 1.09; O -1.46 -3.64 -0.23; Si -1.13 1.53 -3.50"}}, "cell 5": {"energy_above_the_free_gas_eV": {"r²SCAN+rVV10": -0.44, "rev-vdW-DF2": -0.35, "PBE0-D3(BJ)": -0.38, "r²SCAN": 0.0}, "r²SCAN+rVV10": {"zero-point_energy_above_the_free_gas's_eV": 0.03, "gas's_wavenumbers_per_cm": [60, 60, 90, 100, 160, 550], "gas's_bonds_Å": [1.982], "nearest_contacts_Å": "Cl···O 2.89, Cl···O 2.96, Cl···O 2.98, Cl···O 3.17, Cl···O 3.17, Cl···O 3.25", "gas's_Bader_charge": 0.01, "from_its_centre_to_the_untouched_film's_nearest_atom_Å": 2.92, "film's_largest_move_Å": "O 0.50", "film's_strain_energy_eV": 0.06, "film's_bonds_changed": "none", "gas's_atoms_from_its_centre_Å": "Cl -0.76 0.45 0.45; Cl 0.76 -0.45 -0.45", "film's_atoms_within_4_Å_of_that_centre": "O -1.32 1.50 -2.26; O -0.85 -2.60 1.28; O 0.12 -1.04 2.87; O 1.79 2.56 0.92; O -1.71 -2.83 -1.05; O 1.29 2.10 -2.52; P 0.03 -2.57 2.55; O 3.50 0.53 1.00; O -2.95 2.22 -0.19; Si -0.12 1.82 -3.29; Si 3.25 2.03 0.48; Si -2.80 1.97 -1.80; Si 1.18 -0.19 3.78"}}}, "run_times": ["r²SCAN+rVV10 relaxation and vibrations of the free gas, in VASP (2 atoms): 328 s on 16 vCPUs (AMD EPYC).", "single points in r²SCAN+rVV10, then rev-vdW-DF2, then r²SCAN, then PBE0-D3(BJ), in VASP, 16 runs (2 to 112 atoms): 321 to 1,790 s each on 16 vCPUs (AMD EPYC, Intel Xeon).", "r²SCAN+rVV10 relaxation of the film alone, in VASP, 11 runs (110 atoms): 235 to 1,860 s each on 16 vCPUs (AMD EPYC, Intel Xeon).", "the search for sites and paths with the learned potential PET-MAD-S 1.6, 5 runs (112 atoms): 3,716 to 9,212 s each on 16 vCPUs (AMD EPYC).", "r²SCAN+rVV10 relaxation of the gas at a site, in VASP, 13 runs (112 atoms): 134 to 305 s each on 16 vCPUs (AMD EPYC, Intel Xeon).", "r²SCAN+rVV10 search for the saddle at a top, in VASP, 24 runs (112 atoms): 307 to 1,822 s each on 16 vCPUs (AMD EPYC, Intel Xeon).", "r²SCAN+rVV10 relaxations from both sides of the highest top, in VASP, 5 runs (112 atoms): 858 to 1,784 s each on 16 vCPUs (AMD EPYC, Intel Xeon).", "single points in r²SCAN+rVV10, in VASP, 10 runs (110 atoms): 215 to 363 s each on 16 vCPUs (AMD EPYC, Intel Xeon).", "r²SCAN+rVV10 vibrations of the gas in the held film, in VASP, 10 runs (112 atoms): 523 to 1,129 s each on 16 vCPUs (AMD EPYC, Intel Xeon)."]}